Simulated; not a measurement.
{"formula": "CaNb2O6", "space_group": "Pbcn", "property": "relaxed structure and ground state", "method": {"name": "PBE+D3", "program": "dft", "in_general": "The crystal is relaxed with density functional theory in a plane-wave PAW code, using PBE+D3, with spin. That is PBE, a GGA functional, with the D3(BJ) correction for dispersion forces. DFT starts from a learned potential's guess (PET-MAD or PET-OMat) where that lies near the starting structure, and from the starting structure too where the guess goes far. A few collinear magnetic orders are tried wherever a moment survives, and the relaxation keeps the starting symmetry unless such an order lowers it. All this is at 0 K, for perfectly ordered crystals, without zero-point energy, spin–orbit coupling or a Hubbard U."}, "structure": {"cell": {"a": 14.998, "b": 5.799, "c": 5.22}, "sites": [["Ca", "4c", 0, 0.2217, 0.25], ["Nb", "8d", 0.165, 0.3135, 0.7019], ["O", "8d", 0.0881, 0.098, 0.595], ["O", "8d", 0.0993, 0.4296, 0.9931], ["O", "8d", 0.2431, 0.3602, 0.378]], "relaxed_in": "PBE+D3", "starting_structure": "a measured one from the Crystallography Open Database", "before_relaxation": {"space_group": "Pbcn", "cell": {"a": 14.926, "b": 5.752, "c": 5.204}, "sites": [["Ca", "4c", 0, 0.2244, 0.25], ["Nb", "8d", 0.1653, 0.3166, 0.7013], ["O", "8d", 0.0893, 0.0997, 0.596], ["O", "8d", 0.1003, 0.428, 0.9944], ["O", "8d", 0.2424, 0.3649, 0.3734]]}}, "values": {"volume_Å3_per_atom": 12.61, "density_g_per_cm3": 4.71, "formation_energy_eV_per_atom": -2.898, "band_gap_eV": 3.8, "least_direct_gap_eV": 3.88, "magnetic_order": "none"}, "measured": ["Measured at an unlisted temperature: a = 14.926 Å, b = 5.752 Å and c = 5.204 Å (Cummings and Simonsen, American Mineralogist 55, 90, 1970; COD 9000191). The relaxed volume is 1.6% larger. In the measured cell, the relaxed fractional coordinates put every atom within 0.04 Å of its measured place."], "notes_on_the_results": {"notes": ["Relaxed CaNb₂O₆: space group Pbcn, 36 atoms in the primitive cell, 12.61 Å³ per atom, 4.71 g/cm³", "Neighbours: Ca has 8 O (6 at 2.34 to 2.42 and 2 at 2.81 Å). Nb has 6 O (5 at 1.79 to 2.09 and 1 at 2.41 Å) [NbO₆ octahedron, uneven bonds, angles 71 to 104°]. O1 has 1 Nb at 1.79 Å and 2 Ca at 2.35 and 2.42 Å. O2 has 2 Nb at 1.93 and 2.09 Å (115° apart) and 2 Ca at 2.34 and 2.81 Å. O3 has 3 Nb (1 at 1.94, 1 at 2.07 and 1 at 2.41 Å, the nearest two 136° apart). The shortest Nb–Nb distance is 3.39 Å, Ca–Nb 3.46 Å and Ca–Ca 3.66 Å.", "Formation energy: −2.898 eV per atom, from fcc Ca (space group Fm-3m), bcc Nb (space group Im-3m) and O₂ molecules.", "Magnetism: no moments survive from a start with parallel spins.", "Band gap (PBE+D3): 3.80 eV, indirect, from a point near k = (0, 0, 0.31) to Γ. The least direct gap is 3.88 eV, at a point near k = (0, 0, 0.28). Here k is in the reciprocal axes of the conventional cell."]}, "run_times": {"this_calculation": ["PBE+D3 single point (36 atoms, 24 k-points, spin-polarised): 26 s on 4 vCPUs (AMD EPYC).", "PBE+D3 single point (36 atoms, 100 k-points): 4 s on 16 vCPUs (AMD EPYC).", "PBE+D3 relaxation (36 atoms, 24 k-points, 9 steps): 30 s on 16 vCPUs (AMD EPYC).", "PBE+D3 single point with band energies (36 atoms, 24 k-points, bands at 48 k-points): 10 s on 16 vCPUs (AMD EPYC).", "PBE+D3 single point with band energies (36 atoms, 24 k-points, bands at 17 k-points): 16 s on 4 vCPUs (AMD EPYC).", "s-dftd3, D3 dispersion energies at several volumes (36 atoms): 1 s on 4 vCPUs (AMD EPYC).", "Together these used 15 vCPU-minutes."]}}